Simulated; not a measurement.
{"formula": "Hf2WZn", "space_group": "P4/mmm", "property": "orbital make-up of the electronic states", "method": {"name": "r²SCAN, with Löwdin's projections of the states", "program": "our DFT code", "known_error": "In our tests on 61 crystals, our DFT code and VASP agreed within 0.05 eV on a centre and 1 point on a share nine times in ten, but another choice of orbitals often changes a share by 10 to 60% of itself, and typically moves a centre by 0.1 eV, or by 0.3 for an early metal's d and 0.7 for a metal's p."}, "notes": ["Our DFT code projects the states on free atoms' orbitals, made orthogonal by Löwdin's method, and our own script averages over energy, so counts and shares are approximate.", "A shell's centre is the mean energy of the middle 80% of its filled states, over all its element's atoms, and its marks are the means around their 10% and 90% points. Its count includes its share of the bonds, so a formally empty shell has one too.", "In our tests against measurement (in arXiv:1505.05245 and arXiv:2007.11150), r²SCAN put the d states of Zn and Cd 1.6 to 3.2 eV too high.", "Energies are from the Fermi level, and states are counted down to −17 eV. A shell may have gaps between its marks, so its centre is a mean and needn't be a level. Weight in a distant band can pull a mark far out, and the centre too.", "Densities of states are of both spins, and are converged to about 5%, except beside narrow peaks and in dips. Those at the Fermi level are averaged over about 0.1 eV, so beside a steep edge they take in its tail.", "The rest of the states lies in shells that aren't named, such as most elements' outer s, or in no orbital, as between the atoms. Most metals' empty p shells aren't projected on, so their neighbours' counts and shares take in part of that weight.", "These states are calculated without spin–orbit coupling, which would split Hf 5d and W 5d."], "values": {"filled_shells": {"Hf 5d": {"electrons_per_atom": 3.2, "centre_eV": -1.87, "lower_mark_eV": -4.4, "upper_mark_eV": -0.3}, "W 5d": {"electrons_per_atom": 5.2, "centre_eV": -1.63, "lower_mark_eV": -3.4, "upper_mark_eV": -0.4}, "Zn 3d": {"electrons_per_atom": 9.9, "centre_eV": -7.13, "lower_mark_eV": -7.3, "upper_mark_eV": -7.0}}, "states_at_the_fermi_level_per_eV_per_atom": 0.73, "mean_states_per_eV_per_atom_in_ranges_from_the_fermi_level": {"−1.5 to 0 eV": 1.12, "−0.3 to 0 eV": 0.96, "0 to 0.3 eV": 0.63, "0 to 1.5 eV": 0.42}, "shares_at_the_fermi_level_percent": {"Hf 5d": 49, "W 5d": 27, "Zn 3d": 1, "the rest": 24}, "states_at_the_fermi_level_per_eV_per_atom_of_its_element": {"Hf 5d": 0.71, "W 5d": 0.77, "Zn 3d": 0.018}}, "structure": {"cell": {"a": 3.363, "c": 6.471}, "sites": [["Hf", "2g", 0, 0, 0.2416], ["W", "1c", 0.5, 0.5, 0], ["Zn", "1d", 0.5, 0.5, 0.5]], "relaxed_in": "r²SCAN", "starting_structure": "a calculated one from the Alexandria database"}, "ground_state": {"method": "r²SCAN", "program": "our DFT code", "energy_above_hull_meV_per_atom": 98, "magnetic_order": "none"}, "notes_on_the_results": {"notes": ["Within 1.5 eV of the Fermi level the density of states, per eV and atom and averaged over about 0.1 eV, is highest (1.39) at −1.15 eV. It stays above half of that from −1.83 to +0.03 eV, which reaches beyond those 1.5 eV. Within 1.5 eV of the Fermi level it is lowest (0.18) at +1.10 eV."]}, "run_times": {"this_property": ["Our DFT code, r²SCAN single point with density of states (4 atoms, 726 k-points, 4,000-point k-mesh for the density of states): 59 s on 4 vCPUs (Intel Xeon)."]}}